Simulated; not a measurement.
{"property": "formation energy and charge levels of a defect in a 2D semiconductor or insulator", "host": "monolayer GaSe (GaSe type)", "formula": "GaSe", "defect": "an interstitial of Ni inside the layer", "symbol": "Ni_i", "series": ["Interstitials in monolayer GaSe, with what is put in changing", "Monolayers with Ni as an interstitial, with the host changing"], "method": "Plane-wave PAW DFT in our DFT code, on a free-standing monolayer that repeats only in its plane, with no symmetry and no vibrations. r²SCAN+rVV10 made 97 rough relaxations in a cell of 48 sites at one k-point, from different sites, remade bonds, random moves and net spins, and from the lowest neutral shapes among 120 relaxations in the learned potential PET-MAD and in another. r²SCAN+rVV10 relaxed the lowest few at each charge in the main cell of 144 sites at Γ, and HSE06, which has no dispersion here, relaxed the lowest few of those, and each charge's shape at the next. r²SCAN+rVV10 also tried HSE06's lowest. rev-vdW-DF2 relaxed only r²SCAN+rVV10's lowest, or failing that HSE06's. Each of these three functionals has its own lattice, which is held. Forces were brought under 0.025 eV/Å. The charges from −2 to +2 were tried. The screened hybrid is a single point on HSE06's structure. It is r²SCAN with a share of exact exchange that follows the sheet's calculated screening, from 13% at short range to 100% at long range. Spin–orbit coupling is only in the values that name it, which are single points with any moment along the normal. Each listed charge's lowest state in the main cell was tested by our DFT code's search for lower electronic states. A charged cell is corrected to a lone defect by our own form of the dielectric-slab correction (after Komsa and others, Phys. Rev. X 4, 031044), with r²SCAN+rVV10's static polarisabilities and the far atoms' potentials.", "lab_check_and_known_error": "This kind missed its lab check for levels, sites and ionisation energies, and passed it for the type of doping. The levels were measured by tunnelling in Mo and W dichalcogenides on substrates, while these sheets are free, and are themselves uncertain by 0.1 to 0.35 eV. With spin–orbit shifts added, HSE06's one-electron levels missed 21 measured depths by 0.30 eV on average (14% of the gap, against a mark of 10%), mostly by being shallower, and ordered 87% of clearly different pairs rightly. Its charge transition levels missed 12 by 0.29 eV (15%), the screened hybrid's by 0.27 (14%), and both ordered only 55% rightly. HSE06 had the measured type of doping in 24 of 26 cases, and the site, shape or spin in 10 of 14, some of them measured on thicker crystals, and two hosts' ionisation energies missed by 3% on average. Before doubtful measurements were set aside those were 25 of 29, 10 of 15 and, for three hosts, 6%. No formation energy was checked against a measurement. In r²SCAN+rVV10, and mostly in Mo and W dichalcogenides, a cell about twice as large moved formation energies and levels by 0.02 eV on average (under 1% of the mean energy or gap), though a shallow carrier's can move by 0.2. In that functional VASP repeated 49 formation energies to 0.02 eV on average (0.7% of their mean size), and 99 levels to under 0.01 eV (0.3% of the gap). In 59 cases from across this kind, a search with three times the starts found an HSE06 state that was over 0.1 eV lower (4% of a typical gap) at 10 of 195 charges, by up to 0.85 eV, though at none in a Mo or W dichalcogenide.", "definitions": "A defect counts as named while its guests stay near their sites and no other atom leaves its own by most of a bond. Other defects of the same atoms, such as swaps, weren't searched in full. Charge transition levels are thermodynamic, between the lowest shapes and spins found at each charge, and include the weakly screened energy of charging a sheet in vacuum. Of the band gaps, only the screened hybrid's and G₀W₀'s have that energy too, so a level just beyond another method's edge (a negative depth) can be inside a free sheet's gap. The screened hybrid's depths can be a few tenths of an eV too large, as its gap is mostly wider than G₀W₀'s and lacks spin–orbit coupling. A substrate or a dielectric would narrow the gap, and make donors and acceptors shallower. A carrier spreads over the cell if its mean weight on the outer half of the atoms is over 60% of that on all. A charge that is only such a carrier isn't counted, and a method that doesn't hold a charge has no value for its levels. A defect that is positive at mid-gap acts as a donor, and one that is negative as an acceptor, while a neutral one may still be a deep trap. There two charges are given where a level lies within 0.1 eV, and a neutral defect's spread carrier counts as given up. The screening length is 2π times the in-plane polarisability. One-electron levels are Kohn–Sham eigenvalues above that method's valence band, aligned by the far atoms with no charge correction. They're among the ten bands on either side of the last filled one, less those that spread over the cell. Without spin or spin–orbit coupling each holds two electrons. HSE06's solid reservoirs have r²SCAN+rVV10's cells, which are scaled to its own minimum unless they hold layers, chains or molecules. In a limit that is rich in one of the host's elements, the monolayer sets the other's, and no further compound is considered. A method in which the monolayer is unstable against its elements has no such limits. Heights count from the bent sheet, and nearest atoms are in Å from the defect's middle, with z along the normal. Moments are Hirshfeld's. A small v is a vacancy.", "notes": ["The functionals differ over magnetic metals, and HSE06 suits them least, so formation energies from metallic Ni are less sure, though the levels don't rest on that. In HSE06, r²SCAN+rVV10 and rev-vdW-DF2 that metal has 0.9, 0.7 and 0.6 μB, and a cohesion of 3.4, 4.8 and 4.9 eV an atom.", "In HSE06 the level to the charge +2 lies well inside the valence band, and isn't listed."], "host_values": {"lattice_constants_Å": {"HSE06": [3.776], "r²SCAN+rVV10": [3.751], "rev-vdW-DF2": [3.793]}, "bonds_in_HSE06_Å": {"Ga–Ga": [2.46], "Ga–Se": [2.47]}, "band_gap_eV": {"HSE06": 2.85, "screened hybrid": 3.74, "r²SCAN+rVV10": 2.59, "rev-vdW-DF2": 1.86, "r²SCAN+rVV10 with spin–orbit coupling": 2.57, "G₀W₀ from r²SCAN, on HSE06's structure": 3.68}, "valence_band_from_the_vacuum_eV": {"HSE06": -6.31, "screened hybrid": -6.79, "r²SCAN+rVV10": -6.08, "rev-vdW-DF2": -6.02, "r²SCAN+rVV10 with spin–orbit coupling": -6.06}, "static_screening_length_in_r²SCAN+rVV10_Å": 37.5, "carriers_trapped_by_the_perfect_sheet": {"about": "In the same cells and methods, the sheet with no defect was searched for a pair of holes or of electrons that traps itself, from joined atoms and broken bonds, and in HSE06 for a single carrier, from a few distortions. A positive depth means that they are lower trapped than in the band, and a negative one that the state is metastable. No barrier to trapping was calculated, and none of this was checked against a measurement.", "states": [{"carriers": "two electrons", "structure_in_HSE06": "One Ga lies 0.44 Å inwards and 0.91 Å sideways from a site of Ga, with 2 Ga at 2.42 and 2.65 Å and 2 Se at 2.49 Å. From it, that site's other neighbours are 1 Se at 3.48 Å. One Ga lies 0.45 Å inwards and 0.92 Å sideways from a site of Ga, with 2 Ga at 2.42 and 2.65 Å and 2 Se at 2.48 and 2.50 Å. From it, that site's other neighbours are 1 Se at 3.50 Å. Those two sites are 4.51 Å apart.", "transition": "(0/-2)", "below_the_conduction_band_eV": {"HSE06": -0.55, "screened hybrid": -0.11, "r²SCAN+rVV10": -0.57}}, {"carriers": "a hole", "structure_in_HSE06": "No bond is made or broken. The largest moment is 0.08 μB, on Se.", "transition": "(+1/0)", "above_the_valence_band_eV": {"HSE06": -0.27, "screened hybrid": 0.17}}, {"carriers": "two holes", "structure_in_HSE06": "Of the host's atoms, these have drawn apart: Ga–Ga from 2.46 to 4.26 Å.", "transition": "(+2/0)", "above_the_valence_band_eV": {"HSE06": -0.57, "screened hybrid": -0.21, "r²SCAN+rVV10": -0.91}}]}, "formation_energy_eV_per_formula_unit": {"HSE06": -1.42, "r²SCAN+rVV10": -1.26, "rev-vdW-DF2": -1.06}}, "formation_energy_when_neutral_eV": {"from fcc Ni": {"HSE06": 0.75, "r²SCAN+rVV10": 0.91, "rev-vdW-DF2": 0.84}}, "energy_released_as_the_free_neutral_atom_joins_the_sheet_eV": {"HSE06": 2.62, "r²SCAN+rVV10": 3.94, "rev-vdW-DF2": 4.04}, "charge_with_the_Fermi_level_at_mid_gap": {"HSE06": "0", "screened hybrid": "0", "r²SCAN+rVV10": "0", "rev-vdW-DF2": "0"}, "charges_stable_within_the_gap": {"HSE06": [1, 0], "screened hybrid": [1, 0, -1]}, "charge_transition_levels": [{"transition": "(+1/0)", "from_the_vacuum_eV": {"HSE06": -5.18, "screened hybrid": -5.33, "r²SCAN+rVV10": -5.52, "rev-vdW-DF2": -5.71, "r²SCAN+rVV10 with spin–orbit coupling": -5.52}, "above_the_valence_band_eV": {"HSE06": 1.13, "screened hybrid": 1.46, "r²SCAN+rVV10": 0.56, "rev-vdW-DF2": 0.31, "r²SCAN+rVV10 with spin–orbit coupling": 0.54}, "below_the_conduction_band_eV": {"HSE06": 1.72, "screened hybrid": 2.27, "r²SCAN+rVV10": 2.03, "rev-vdW-DF2": 1.56, "r²SCAN+rVV10 with spin–orbit coupling": 2.03}}, {"transition": "(0/-1)", "from_the_vacuum_eV": {"HSE06": -3.32, "screened hybrid": -3.36, "r²SCAN+rVV10": -3.44, "r²SCAN+rVV10 with spin–orbit coupling": -3.45}, "above_the_valence_band_eV": {"HSE06": 2.99, "screened hybrid": 3.43, "r²SCAN+rVV10": 2.64, "r²SCAN+rVV10 with spin–orbit coupling": 2.61}, "below_the_conduction_band_eV": {"HSE06": -0.14, "screened hybrid": 0.3, "r²SCAN+rVV10": -0.05, "r²SCAN+rVV10 with spin–orbit coupling": -0.04}}, {"transition": "(-1/-2)", "from_the_vacuum_eV": {"HSE06": -2.91, "screened hybrid": -2.99, "r²SCAN+rVV10": -2.87, "r²SCAN+rVV10 with spin–orbit coupling": -2.87}, "above_the_valence_band_eV": {"HSE06": 3.4, "screened hybrid": 3.8, "r²SCAN+rVV10": 3.21, "r²SCAN+rVV10 with spin–orbit coupling": 3.19}, "below_the_conduction_band_eV": {"HSE06": -0.56, "screened hybrid": -0.07, "r²SCAN+rVV10": -0.62, "r²SCAN+rVV10 with spin–orbit coupling": -0.62}, "notes_on_the_results": {"caution": ["In HSE06 and the screened hybrid the perfect sheet's own level for trapped electrons is deeper than this one or within 0.2 eV of it, so in this step the defect holds them little better, if at all."]}}], "agreement_of_the_methods": "HSE06, r²SCAN+rVV10 and rev-vdW-DF2 agree on the sign of the formation energy from the elements, and span 0.16 eV, or 18% of the largest. HSE06, screened hybrid, r²SCAN+rVV10 and rev-vdW-DF2 agree on its charge at mid-gap. From the vacuum, the 4 functionals' (+1/0) levels span 0.53 eV, or 19% of HSE06's gap. From the vacuum, the 3 functionals' (0/-1) levels span 0.12 eV, or 4% of HSE06's gap. From the vacuum, the 3 functionals' (-1/-2) levels span 0.12 eV, or 4% of HSE06's gap.", "states": [{"charge": 1, "method": "HSE06", "net_spin_μB": 1, "structure": "One Ni lies in the sheet's middle plane, in line with a site of Se along the normal, with 2 Se at 2.49 Å and 6 Ga at 2.55 Å.", "largest_moments_μB": ["Ni 0.74"], "Bader_charges_e": ["Ni +0.05"], "one_electron_levels_in_the_gap_eV": {"HSE06": ["1.97: down, empty, 42% on Ga, 36% on Ni, 22% on Se"], "r²SCAN+rVV10 with spin–orbit coupling": ["0.01: filled", "0.90: empty", "2.46 (×4): empty", "2.49: empty"]}, "charge_correction_eV": 0.74, "nearest_atoms": ["Ni 0.00 0.00 0.00", "Se 0.00 0.00 -2.49", "Se 0.00 0.00 2.49", "Ga -1.91 1.10 -1.28", "Ga 1.91 1.10 -1.28", "Ga 1.91 1.10 1.28", "Ga 0.00 -2.21 -1.28", "Ga 0.00 -2.21 1.28", "Ga -1.91 1.10 1.28"]}, {"charge": 0, "method": "HSE06", "net_spin_μB": 0, "structure": "One Ni lies in the sheet's middle plane, in line with a site of Se along the normal, with 2 Se at 2.42 Å and 6 Ga at 2.54 Å.", "Bader_charges_e": ["Ni -0.19"], "one_electron_levels_in_the_gap_eV": {"HSE06": ["0.87: filled, 35% on Ga, 33% on Ni, 32% on Se"], "r²SCAN+rVV10 with spin–orbit coupling": ["0.01 (×2): filled", "0.10 (×4): filled", "0.85 (×2): filled"]}, "nearest_atoms": ["Ni 0.00 0.00 0.01", "Se 0.00 0.00 2.42", "Se 0.00 0.00 -2.42", "Ga 1.92 1.11 1.23", "Ga 0.00 -2.22 1.23", "Ga -1.93 1.11 1.23", "Ga 1.92 1.11 -1.23", "Ga 0.00 -2.22 -1.23", "Ga -1.93 1.11 -1.23"], "next_states_found": [{"higher_by_eV": {"HSE06": 0.04}, "net_spin_μB": 0, "structure": "One Ni lies 0.21 Å from the sheet's middle plane, in line with a site of Se along the normal, with 6 Ga at 2.36 (×3) and 2.47 (×3) Å and 1 Se at 2.55 Å."}]}, {"charge": -1, "method": "HSE06", "net_spin_μB": 1, "structure": "One Ni lies 0.23 Å from the sheet's middle plane, in line with a site of Se along the normal, with 6 Ga at 2.34 (×2), 2.39, 2.43 (×2) and 2.49 Å and 1 Se at 2.49 Å.", "largest_moments_μB": ["Ga 0.20", "Se 0.14", "Ga 0.10", "Se 0.09", "Se 0.09", "Ni 0.08"], "Bader_charges_e": ["Ni -0.45"], "one_electron_levels_in_the_gap_eV": {"HSE06": ["0.10: up, filled, 49% on Se, 30% on Ni, 21% on Ga", "0.13: up, filled, 58% on Se, 32% on Ga, 10% on Ni", "0.19: up, filled, 54% on Se, 31% on Ga, 15% on Ni", "2.11: up, filled, 48% on Ga, 44% on Se, 9% on Ni", "0.20 (×2): down, filled, 54% on Se, 30% on Ga, 15% on Ni", "0.27: down, filled, 46% on Se, 34% on Ni, 20% on Ga", "2.78: down, empty, 50% on Se, 46% on Ga, 5% on Ni"], "r²SCAN+rVV10 with spin–orbit coupling": ["0.23 (×2): filled", "0.29 (×2): filled", "0.34: filled", "0.39: filled", "1.96: filled", "2.38: empty"]}, "charge_correction_eV": 0.74, "nearest_atoms": ["Ni 0.00 0.00 -0.17", "Ga -1.77 1.05 -1.28", "Ga 1.77 1.05 -1.28", "Ga 0.00 -1.79 1.41", "Ga 1.58 0.93 1.42", "Ga -1.58 0.93 1.42", "Se 0.00 -0.07 -2.66", "Ga 0.00 -2.26 -1.22", "Se 0.00 0.16 3.19"], "next_states_found": [{"higher_by_eV": {"HSE06": 0.29}, "net_spin_μB": 1, "structure": "One Ga lies 0.42 Å inwards and 1.10 Å sideways from a site of Ga, with 1 Ga at 2.44 Å, 1 Ni at 2.49 Å and 2 Se at 2.52 Å. From it, that site's other neighbours are 1 Se at 3.60 Å. One Ni lies 0.12 Å from the sheet's middle plane, in a hollow, with 5 Ga at 2.38 (×2), 2.41 (×2) and 2.49 Å and 2 Se at 2.43 and 2.54 Å."}]}, {"charge": -2, "method": "HSE06", "net_spin_μB": 0, "structure": "One Ga lies 0.46 Å inwards and 1.17 Å sideways from a site of Ga, with 1 Ni at 2.39 Å, 1 Ga at 2.44 Å and 2 Se at 2.55 Å. From it, that site's other neighbours are 1 Se at 3.78 Å. One Ni lies 0.08 Å from the sheet's middle plane, in a hollow, with 5 Ga at 2.39 (×3) and 2.41 (×2) Å and 2 Se at 2.41 and 2.47 Å.", "Bader_charges_e": ["Ga +0.58", "Ni -0.38"], "one_electron_levels_in_the_gap_eV": {"HSE06": ["0.02 (×2): filled, 52% on Se, 26% on Ni, 22% on Ga", "0.08 (×2): filled, 59% on Se, 29% on Ga, 13% on Ni", "0.30: filled, 67% on Se, 24% on Ga, 9% on Ni", "0.92: filled, 38% on Ni, 33% on Se, 29% on Ga", "1.82: filled, 47% on Ga, 36% on Se, 17% on Ni"], "r²SCAN+rVV10 with spin–orbit coupling": ["0.02 (×2): filled", "0.05 (×2): filled", "0.11 (×2): filled", "0.21 (×2): filled", "0.27 (×2): filled", "0.36 (×2): filled", "0.49 (×2): filled", "1.05 (×2): filled", "1.72 (×2): filled"]}, "charge_correction_eV": 2.91, "nearest_atoms": ["Ga 0.33 -0.19 -0.78", "Ni -1.67 0.96 -0.12", "Ga -2.27 -0.94 1.17", "Ga -0.32 2.45 1.18", "Ga -2.45 -0.98 -1.31", "Se -2.50 1.45 -2.32", "Ga -0.37 2.61 -1.31", "Ga 1.45 -0.84 1.30", "Se -2.47 1.43 2.17", "Se 1.39 1.39 -2.48", "Se -0.51 -1.90 -2.48", "Se 3.26 -1.88 -2.45", "Ga -4.39 2.54 -1.28", "Ga -4.38 2.54 1.17", "Ga 3.26 -3.92 -1.26", "Ga 5.03 -0.86 -1.26", "Ga 3.18 2.43 -1.22", "Ga -0.51 -3.97 -1.22"], "next_states_found": [{"higher_by_eV": {"HSE06": 0.17}, "net_spin_μB": 0, "structure": "One Ni lies 0.61 Å from the sheet's middle plane, in a hollow, with 5 Ga at 2.26 (×2), 2.31 and 2.34 (×2) Å and 1 Se at 2.48 Å. Of the host's atoms, these have drawn apart: Ga–Se from 2.47 to 3.30 Å. The sheet bends by 0.3 Å across the cell."}, {"higher_by_eV": {"HSE06": 0.7}, "net_spin_μB": 2, "structure": "One Ga lies 0.47 Å inwards and 1.26 Å sideways from a site of Ga, with 1 Ga at 2.43 Å, 1 Ni at 2.49 Å and 2 Se at 2.54 Å. From it, that site's other neighbours are 1 Se at 3.81 Å. One Ni lies 0.09 Å from the sheet's middle plane, in a hollow, with 5 Ga at 2.35, 2.49, 2.52, 2.71 and 2.73 Å and 2 Se at 2.42 and 2.44 Å. Of the host's atoms, these have drawn apart: Ga–Se from 2.47 to 3.07 Å."}]}], "lowest_neutral_shapes_of_the_search": [{"method": "r²SCAN+rVV10, roughly, in the small cell", "above_the_lowest_eV": 0.0, "net_spin_μB": 0, "structure": "One Ni lies in the sheet's middle plane, in line with a site of Se along the normal, with 2 Se at 2.44 Å and 6 Ga at 2.52 Å."}, {"method": "r²SCAN+rVV10, roughly, in the small cell", "above_the_lowest_eV": 0.06, "net_spin_μB": 0, "structure": "One Ni lies 0.24 Å from the sheet's middle plane, in line with a site of Se along the normal, with 6 Ga at 2.34 (×3) and 2.45 (×3) Å and 1 Se at 2.51 Å."}, {"method": "r²SCAN+rVV10, roughly, in the small cell", "above_the_lowest_eV": 0.89, "net_spin_μB": 0, "structure": "One Ni lies 2.03 Å from the sheet's middle plane, in a hollow, with 3 Se at 2.34 Å and 3 Ga at 2.36 (×2) and 2.38 Å."}, {"method": "r²SCAN+rVV10, roughly, in the small cell", "above_the_lowest_eV": 1.0, "net_spin_μB": 0, "structure": "One Ni lies in the sheet's middle plane, in a hollow, with 6 Ga at 2.40 Å."}], "run_times": ["r²SCAN+rVV10 single point in our DFT code (48 atoms): 17 s on 4 vCPUs (AMD EPYC).", "r²SCAN+rVV10 rough relaxations of the search, up to eight in turn, in our DFT code, 21 runs (49 atoms): 73 to 1,188 s each on 4 vCPUs (AMD EPYC, Intel Xeon).", "relaxations with a learned potential, and not DFT (49 atoms): 7 s on one shared H100.", "relaxations with the learned potential PET-MAD, and not DFT (49 atoms): 102 s on 16 vCPUs (Intel Xeon).", "r²SCAN+rVV10 single point in our DFT code, 7 runs (144 to 145 atoms): 59 to 147 s each on 16 vCPUs (AMD EPYC, Intel Xeon).", "r²SCAN+rVV10 relaxation in our DFT code, 10 runs (145 atoms): 85 to 607 s each on 16 vCPUs (AMD EPYC, Intel Xeon).", "HSE06 single point in our DFT code (144 atoms): 14 s on one H200.", "HSE06 relaxation in our DFT code (145 atoms): 17 s on one H100.", "HSE06 relaxation in our DFT code, 6 runs (145 atoms): 14 to 31 s each on one H200.", "HSE06 relaxation in our DFT code, 5 runs (145 atoms): 594 to 1,268 s each on 16 vCPUs (AMD EPYC, Intel Xeon).", "HSE06 search for a lower electronic state in our DFT code (145 atoms): 155 s on one H100.", "r²SCAN+rVV10 search for a lower electronic state in our DFT code, 6 runs (145 atoms): 309 to 841 s each on 16 vCPUs (AMD EPYC, Intel Xeon).", "screened hybrid single point in our DFT code (144 atoms): 48 s on one H200.", "screened hybrid single point with a search for a lower electronic state in our DFT code, 4 runs (145 atoms): 71 to 168 s each on one H200.", "rev-vdW-DF2 single point in our DFT code (144 atoms): 47 s on 16 vCPUs (AMD EPYC).", "rev-vdW-DF2 relaxation with a search for a lower electronic state in our DFT code, 5 runs (145 atoms): 96 to 427 s each on 16 vCPUs (AMD EPYC, Intel Xeon).", "r²SCAN+rVV10 spin–orbit single point in our DFT code (144 atoms): 16 s on one H200.", "r²SCAN+rVV10 spin–orbit single point with a search for a lower electronic state in our DFT code, 2 runs (145 atoms): 27 to 49 s each on one H100.", "HSE06 search for a lower electronic state in our DFT code, 3 runs (145 atoms): 64 to 70 s each on one H200.", "r²SCAN+rVV10 spin–orbit single point with a search for a lower electronic state in our DFT code, 2 runs (145 atoms): 26 to 45 s each on one H200.", "HSE06 search for a lower electronic state in our DFT code, 2 runs (145 atoms): 1,160 to 1,924 s each on 32 vCPUs (Intel Xeon).", "screened hybrid single point with a search for a lower electronic state in our DFT code (145 atoms): 3,151 s on 32 vCPUs (Intel Xeon).", "r²SCAN+rVV10 spin–orbit single point with a search for a lower electronic state in our DFT code (145 atoms): 523 s on 32 vCPUs (AMD EPYC)."]}